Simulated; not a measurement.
{"formula": "CaHBr2", "space_group": "C2/m", "property": "effective masses", "method": {"name": "r²SCAN+rVV10 without spin–orbit coupling or phonons, as the bare bands' conductivity masses, averaged over each edge's carriers at 300 K", "program": "The DFT code and BoltzTraP2 26.3.1", "known_error": "In our tests against HSE06 with spin–orbit coupling, r²SCAN's mean masses were 8% off for the electrons of 12 semiconductors and 13% off for the holes of nine, which were mostly too light."}, "notes": ["The layers lie in the bc plane.", "A carrier's mass is the harmonic mean over directions.", "The distance to the next band is the least at one k-point, among the states within 0.1 eV of the edge.", "Coordinates of k are in the reciprocal axes of the conventional cell.", "The remaining notes are on the crystal's structure and ground state.", "The gap of a halide in r²SCAN+rVV10 is typically 25 to 35% too narrow, by our tests."], "caution": "Some of these results are doubtful; see the notes after them.", "values": {"electron_mass_mₑ": 1.1, "electron_masses_by_direction_mₑ": {"at 8° from c": 0.71, "along b": 1.1, "at 8° from the normal to the bc plane": 3.2}, "electron_mass_within_layers_mₑ": 0.87, "electron_density_of_states_mass_mₑ": 2.1, "effective_density_of_conduction_states_at_300_K_per_cm3": 7.4e+19, "conduction_bottom_at": "near k = (0.01, 0.46, −0.5)", "distance_to_the_next_conduction_band_eV": 0.1, "hole_mass_mₑ": 2.4, "hole_masses_by_direction_mₑ": {"at 6° from the normal to the bc plane": 1.2, "along b": 4.1, "at 6° from c": 5.3}, "hole_mass_within_layers_mₑ": 4.5, "hole_density_of_states_mass_mₑ": 4.5, "effective_density_of_valence_states_at_300_K_per_cm3": 2.4e+20, "valence_top_at": "near k = (0.19, 0.01, −0.23)", "distance_to_the_next_valence_band_eV": 0.1}, "structure": {"cell": {"a": 15.033, "b": 4.272, "c": 7.438, "beta": 117.42}, "sites": [["Ca", "4i", 0.2364, 0, 0.2383], ["H", "4i", 0.0014, 0, 0.9512], ["Br", "4i", 0.1411, 0, 0.7974], ["Br", "4i", 0.3679, 0, 0.6726]], "relaxed_in": "r²SCAN+rVV10", "starting_structure": "a calculated one from the Open Quantum Materials Database"}, "ground_state": {"method": "r²SCAN+rVV10", "program": "dft", "energy_above_hull_meV_per_atom": 18, "magnetic_order": "none"}, "notes_on_the_results": {"notes": ["With spin–orbit coupling the valence top is at Γ, so the holes' masses may differ from these.", "The remaining notes are on the crystal's structure and ground state.", "The crystal's relaxation moved far from the starting structure.", "The crystal's relaxation began in space group P-1 with 8 atoms in the primitive cell, and ended within 0.03 Å of the higher symmetry of space group C2/m."]}, "run_times": {"this_property": ["r²SCAN+rVV10 single point with band energies, 5 runs (8 atoms, 48 k-points): from 5 s (bands at 280 k-points) to 8 s (bands at 320 k-points) on 16 vCPUs (Intel Xeon), summing to 36 s.", "r²SCAN+rVV10 single point with band energies (8 atoms, 48 k-points, bands at 2 k-points): 5 s on 4 vCPUs (Intel Xeon).", "BoltzTraP2, band interpolation and Boltzmann transport (8 atoms, 6 bands, 626 irreducible k-points): 11 s on 4 vCPUs (AMD EPYC).", "Together these used 11 vCPU-minutes."]}}